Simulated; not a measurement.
{"reaction": "PH2(nPr) → PH3 + propene", "what": "β-Hydride elimination from nPr in propylphosphine, in the gas", "ligands": {"nPr": "propyl"}, "about": "Each species is calculated as one uncharged molecule in vacuum, in its lowest form found, whatever its form in a real solid, liquid or vapour. Molecules are chosen to fill series, and some have never been made.", "series": ["β-Hydride elimination from nPr in MH2(nPr), in the gas", "β-Hydride elimination from X in PH2X, in the gas"], "method": {"program": "The DFT code, in Gaussian basis sets, with all electrons and scalar relativity (X2C).", "structures": "Shapes, conformers and spins were searched with the learned potential OrbMol-v2. The lowest few of each spin were then relaxed in PBE0-D3(BJ), which also gave the harmonic vibrations. That used x2c-TZVPPall on C and H, and the energies' basis on other atoms.", "energies": "Single points on those structures, each with a search for lower electronic states, in x2c-TZVPPall (quadruple zeta from K on) with added diffuse functions, and with no counterpoise correction. Open shells are unrestricted, and so is a singlet where that lowers it. Each species has the spin that is lowest in ωB97M-V, which is the main method. ωB97M(2) is a double hybrid.", "CCSD(T)": "On restricted Hartree–Fock orbitals, in x2c-TZVPPall, plus MP2's change on going to x2c-QZVPPall with added diffuse functions. Hf to Hg instead have cc-pwCVTZ-PP and cc-pwCVQZ-PP, with core potentials. The valence is correlated, with any shells just under it, and the rest is frozen. It isn't extrapolated to a complete basis.", "thermal_terms": "An ideal gas at 1 bar, of rigid rotors with PBE0-D3(BJ)'s unscaled harmonic vibrations. The entropy of modes under about 100 cm⁻¹ is damped by Grimme's formula. Only one conformer counts, so entropies and free energies of floppy molecules are rough. All the methods share these terms, and the spin–orbit shift.", "charges_and_bond_orders": "Intrinsic charges and spin populations come from the DFT code's own form of intrinsic atomic orbitals, and bond orders are Wiberg–Mayer indices in similar orbitals.", "spin_orbit_coupling": "Only degenerate radicals' first-order lowering is counted, from their PBE0 orbitals, or for a free atom from the DFT code's built-in PBE atom."}, "check_against_measurements": "This kind of step is unchecked, as the check had no such case. On 16 measured enthalpies of reductive elimination (of H2, CH4, SiH4 or a halogen, mostly from groups 13 and 14), ωB97M-V is off by a mean of 11 kJ/mol (3.7%), and passes the marks that were set beforehand.", "check_of_the_search": "Of 139 random reactions that were searched again, with 2.5 times the effort and other random starts, 0 of 263 species and 2 of 32 saddles came out over 4 kJ/mol lower. The largest fall in a barrier was 41 kJ/mol (13%). The reaction enthalpies moved by a mean of 0.1 kJ/mol (0.04%). That leaves out 1 whose repeat hadn't ended.", "products_less_reactants": {"enthalpy_at_298_K_kJ_per_mol": {"ωB97M-V": 89.7, "PBE0-D3(BJ)": 102.0, "r²SCAN-D4": 92.0, "ωB97M(2)": 91.6, "CCSD(T)": 86.9}, "agreement": "The 5 values agree on its sign. They span 15 kJ/mol, or 17% of ωB97M-V's.", "its_parts_kJ_per_mol": {"ωB97M-V electronic energy": 106.5, "spin–orbit shift": 0.0, "PBE0-D3(BJ) zero-point energy": -21.4, "heating to 298 K": 4.6}, "PBE0-D3(BJ)_entropy_at_298_K_J_per_mol_K": 155, "ωB97M-V_Gibbs_energy_at_1_bar_kJ_per_mol": {"298 K": 43, "500 K": 12, "700 K": -20}, "D3(BJ)_dispersion's_part_of_PBE0's_value_kJ_per_mol": 8.6}, "barrier": {"path": "One step, in the reactant's spin, in which a hydrogen moves from the ligand's β carbon to the centre, through a four-membered ring. No other mechanism was searched, and one may be faster.", "search": "It's the lowest found in 16 tries with the learned potential OrbMol-v2, refined in PBE0-D3(BJ). Only the potential's own saddle, which lies close by, was followed downhill to both sides.", "check_against_measurements": "This reaction counts as unchecked, as the check had too few cases like it. A check on 9 measured activation energies (of β-hydride elimination from alkyls of B, Al and Ga, and of the decay of SiH4, Si2H6 and GeH4) missed its marks, as only 5 gave a saddle in PBE0. With ωB97M-V added for such saddles, 9 of the same cases give one, and ωB97M-V is off by a mean of 10 kJ/mol (6.3%), and most on Si2H6, whose saddle lies under its products. Its changes between like molecules are 83% off, and too few are clear for a verdict.", "from_the_separate_reactants_to_the_saddle_without_tunnelling": {"enthalpy_at_298_K_kJ_per_mol": {"ωB97M-V": 299.0, "PBE0-D3(BJ)": 280.5, "r²SCAN-D4": 265.3, "ωB97M(2)": 299.7, "CCSD(T)": 288.0}, "agreement": "The 5 values agree on its sign. They span 34 kJ/mol, or 12% of ωB97M-V's.", "its_parts_kJ_per_mol": {"ωB97M-V electronic energy": 318.6, "spin–orbit shift": 0.0, "PBE0-D3(BJ) zero-point energy": -19.3, "heating to 298 K": -0.2}, "PBE0-D3(BJ)_entropy_at_298_K_J_per_mol_K": 5, "ωB97M-V_Gibbs_energy_at_1_bar_kJ_per_mol": {"298 K": 298, "500 K": 296, "700 K": 295}, "D3(BJ)_dispersion's_part_of_PBE0's_value_kJ_per_mol": -0.9}, "saddle_in_PBE0-D3(BJ)": {"imaginary_wavenumber_cm⁻¹": 1351, "breaking": [{"bond": "C–H", "length_Å": 1.394, "order": 0.41}, {"bond": "P–C", "length_Å": 2.466, "order": 0.6}], "forming": [{"bond": "P–H", "length_Å": 1.679, "order": 0.56}], "moving_hydrogen's_intrinsic_charge_e": 0.11, "centre's_intrinsic_charge_e": 0.01, "atoms_Å": "P 0.000 0.000 0.000; H -0.378 -1.007 -0.993; H -0.308 -0.907 1.040; C -0.812 0.868 3.343; C -0.017 1.456 2.206; C 1.252 0.955 1.897; H -0.688 -0.217 3.379; H -0.481 1.269 4.304; H -1.877 1.080 3.242; H -0.731 1.063 1.076; H -0.161 2.521 2.024; H 1.974 1.549 1.356; H 1.631 0.062 2.379"}}, "rates": {"method": "Transition-state theory for this one path, with no tunnelling or recrossing. It's capped where the step or its reverse would outrun the collisions of hard spheres 5 Å across. It's the forward rate alone, in the high-pressure limit, so a small molecule at a reactor's pressure can be far slower, and a surface far faster. The rates aren't checked against measurements, and an error of 10 kJ/mol changes one 8-fold at 300 °C. The methods share their entropies, whose error can be tenfold too, and isn't in the spread.", "200 °C": {"log10_of_the_rate_per_s": {"ωB97M-V": -19.7, "PBE0-D3(BJ)": -17.7, "r²SCAN-D4": -16.0, "ωB97M(2)": -19.8, "CCSD(T)": -18.5}, "spread_across_methods_in_powers_of_ten": 3.8, "in_ωB97M-V": {"set_by": "the saddle", "ΔH_kJ_per_mol": 300, "log10_of_the_prefactor_of_exp(−ΔH/RT)_per_s": 13.3}}, "300 °C": {"log10_of_the_rate_per_s": {"ωB97M-V": -13.9, "PBE0-D3(BJ)": -12.2, "r²SCAN-D4": -10.8, "ωB97M(2)": -13.9, "CCSD(T)": -12.9}, "spread_across_methods_in_powers_of_ten": 3.1, "in_ωB97M-V": {"set_by": "the saddle", "ΔH_kJ_per_mol": 300, "log10_of_the_prefactor_of_exp(−ΔH/RT)_per_s": 13.5}}, "400 °C": {"log10_of_the_rate_per_s": {"ωB97M-V": -9.7, "PBE0-D3(BJ)": -8.3, "r²SCAN-D4": -7.1, "ωB97M(2)": -9.8, "CCSD(T)": -8.9}, "spread_across_methods_in_powers_of_ten": 2.7, "in_ωB97M-V": {"set_by": "the saddle", "ΔH_kJ_per_mol": 300, "log10_of_the_prefactor_of_exp(−ΔH/RT)_per_s": 13.5}}}, "species": [{"species": "PH2(nPr)", "name": "propylphosphine", "formula": "C3H9P", "spin": "singlet", "starts_relaxed": {"by the learned potential": 32, "by DFT, until clearly higher": 3}, "in_PBE0-D3(BJ)": {"bonds_to_the_centre": [{"ligand": "H", "count": 2, "distances_Å": {"P–H": 1.422}, "bond_order": 0.98, "relaxed_force_constant_N_per_m": 326, "ligand's_intrinsic_charge_e": -0.02}, {"ligand": "nPr", "count": 1, "distances_Å": {"P–C": 1.851}, "bond_order": 1.0, "relaxed_force_constant_N_per_m": 275, "ligand's_intrinsic_charge_e": -0.14}], "angles_degrees": {"C–P–H": [97], "H–P–H": [93]}, "centre's_charge_e": {"intrinsic": 0.17, "Bader": 1.48}, "dipole_moment_D": 1.4, "highest_filled_level_eV": -7.09, "orbital_gap_eV": 6.84, "zero_point_energy_kJ_per_mol": 293.5, "entropy_at_298_K_J_per_mol_K": 320, "strongest_harmonic_infrared_bands_[cm⁻¹,km/mol]": [[1095, 25], [1125, 17], [2386, 117], [3045, 59], [3118, 75]], "atoms_Å": "P 0.000 0.000 0.000; H -1.373 -0.340 -0.140; H -0.239 1.375 -0.271; C -0.984 0.956 4.012; C -1.097 0.916 2.497; C 0.024 0.124 1.846; H -1.014 -0.051 4.436; H -0.043 1.417 4.325; H -1.799 1.529 4.459; H -2.058 0.480 2.207; H -1.096 1.934 2.097; H 0.998 0.549 2.113; H 0.037 -0.903 2.224"}}, {"species": "PH3", "name": "phosphine", "formula": "H3P", "spin": "singlet", "starts_relaxed": {"by the learned potential": 16, "by DFT, until clearly higher": 3}, "in_PBE0-D3(BJ)": {"bonds_to_the_centre": [{"ligand": "H", "count": 3, "distances_Å": {"P–H": 1.419}, "bond_order": 1.0, "relaxed_force_constant_N_per_m": 334, "ligand's_intrinsic_charge_e": 0.01}], "angles_degrees": {"H–P–H": [93]}, "centre's_charge_e": {"intrinsic": -0.03, "Bader": 1.5}, "dipole_moment_D": 0.63, "highest_filled_level_eV": -7.89, "orbital_gap_eV": 7.65, "zero_point_energy_kJ_per_mol": 62.8, "entropy_at_298_K_J_per_mol_K": 210, "strongest_harmonic_infrared_bands_[cm⁻¹,km/mol]": [[1002, 17], [1131, 22], [2407, 29], [2418, 100]], "atoms_Å": "P 0.000 0.000 0.000; H 1.240 -0.593 -0.353; H 0.581 1.280 0.195; H 0.134 -0.353 1.368"}}, {"species": "propene", "name": "propene", "formula": "C3H6", "smiles": "C=CC", "spin": "singlet"}], "run_times": ["search over shapes, conformers and spins, with the learned potential OrbMol-v2, 3 runs (4 to 13 atoms): 12 to 22 s each on 4 vCPUs (AMD EPYC).", "PBE0-D3(BJ) relaxations and vibrations, in the DFT code, 3 runs (4 to 13 atoms): 8 to 75 s each on 4 vCPUs (AMD EPYC).", "single points in four functionals, with PBE0's charges and bond orders, in the DFT code, 4 runs (4 to 13 atoms): 10 to 109 s each on 4 vCPUs (AMD EPYC).", "CCSD(T) in a triple-zeta basis, and MP2 in a quadruple-zeta one, in the DFT code, 2 runs (13 atoms): 32 to 44 s each on 16 vCPUs (AMD EPYC).", "CCSD(T) in a triple-zeta basis, and MP2 in a quadruple-zeta one, in the DFT code (4 atoms): 3 s on 4 vCPUs (AMD EPYC).", "CCSD(T) in a triple-zeta basis, and MP2 in a quadruple-zeta one, in the DFT code (9 atoms): 7 s on 8 vCPUs (AMD EPYC).", "search for the saddle point, with the learned potential OrbMol-v2 (13 atoms): 113 s on 4 vCPUs (AMD EPYC).", "PBE0-D3(BJ) saddle search and vibrations, in the DFT code (13 atoms): 92 s on 4 vCPUs (AMD EPYC)."]}